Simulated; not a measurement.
{"formula": "Nb2SnC", "space_group": "P6_3/mmc", "property": "relaxed structure and ground state", "method": {"name": "PBEsol", "program": "dft", "in_general": "The crystal is relaxed with density functional theory in a plane-wave PAW code, using PBEsol, a GGA functional, with spin. DFT starts from a learned potential's guess (PET-MAD or PET-OMat) where that lies near the starting structure, and from the starting structure too where the guess goes far. A few collinear magnetic orders are tried wherever a moment survives, and the relaxation keeps the starting symmetry unless such an order lowers it. All this is at 0 K, for perfectly ordered crystals, without zero-point energy, spin–orbit coupling, a Hubbard U or long-range dispersion forces."}, "values": {"volume_Å3_per_atom": 15.55, "density_g_per_cm3": 8.45, "formation_energy_eV_per_atom": -0.523, "band_gap_eV": 0.0, "magnetic_order": "none"}, "structure": {"cell": {"a": 3.229, "c": 13.771}, "sites": [["Nb", "4f", "1/3", "2/3", 0.5827], ["Sn", "2c", "1/3", "2/3", 0.25], ["C", "2a", 0, 0, 0]], "relaxed_in": "PBEsol", "starting_structure": "a calculated one from the Materials Project", "before_relaxation": {"space_group": "P6_3/mmc", "cell": {"a": 3.283, "c": 13.769}, "sites": [["Nb", "4f", "1/3", "2/3", 0.5833], ["Sn", "2c", "1/3", "2/3", 0.25], ["C", "2a", 0, 0, 0]]}}, "notes_on_the_results": {"notes": ["Relaxed Nb₂SnC: space group P6_3/mmc, 8 atoms in the primitive cell, 15.55 Å³ per atom, 8.45 g/cm³", "Neighbours: Nb has 3 C at 2.19 Å, 9 Nb (3 at 2.94 and 6 at 3.23 Å) and 3 Sn at 2.96 Å. Sn has 6 Nb at 2.96 Å and 6 Sn at 3.23 Å [anticuboctahedron]. C has 6 Nb at 2.19 Å [CNb₆ octahedron, angles 85 to 95°].", "Formation energy: −0.523 eV per atom, from bcc Nb (space group Im-3m), white Sn (space group I4_1/amd; PBEsol puts this form 26 meV per atom lower than grey Sn) and graphite (space group P6_3/mmc).", "Magnetism: no moments. No lower state came from starting with parallel spins.", "Band gap (PBEsol): none, so it is a metal. The density of states at the Fermi level, averaged over about 0.1 eV, is 0.43 per eV per atom."]}, "run_times": {"this_calculation": ["PBEsol single point, 5 runs (8 atoms): from 3 s (363 k-points, light settings) to 6 s (900 k-points) on 4 vCPUs (AMD EPYC), summing to 23 s.", "PBEsol relaxation, 2 runs (8 atoms): 6 s (432 k-points, 5 steps) and 8 s (900 k-points, 4 steps) on 4 vCPUs (AMD EPYC).", "PBEsol single point with band energies (8 atoms, 432 k-points, bands at 150 k-points): 7 s on 4 vCPUs (AMD EPYC).", "Together these used 2.9 vCPU-minutes."]}}